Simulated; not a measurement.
{"formula": "YSn2", "space_group": "Cmcm", "property": "electron–phonon coupling and superconductivity", "method": {"name": "Harmonic phonons and their coupling to the electrons by linear response in PBEsol, with spin–orbit coupling, and then the isotropic Eliashberg equations, with an assumed μ* of 0.13, the conventional value (arXiv:cond-mat/9604124), which we take at the phonons' root mean square energy", "program": "dft", "known_error": "In our tests on 11 heavy superconductors it gave 0.4 to 3.4 times the measured transition temperatures, and typically 0.8 times."}, "notes": ["The mesh of phonons stands for a supercell 13 Å wide. The electrons' smearing of 0.4 eV, with which the phonons were calculated, can hide a weak charge-density wave. For the sums over the Fermi surface, the phonons and their coupling were interpolated onto a much denser mesh.", "A transition temperature of zero means that none was found down to 0.1 K.", "Our own script gets the gap at 0 K, which is Δ and not 2Δ, from the isotropic transition by Mitrović's fit, the coherence length from that gap, and the penetration depth from λ and the plasma energy, as means over directions for a crystal without defects.", "It's in PBEsol since the DFT code's linear response in r²SCAN doesn't take spin–orbit coupling."], "caution": "Some of these results are doubtful; see the notes after them.", "values": {"electron_phonon_coupling_lambda": 0.41, "lambda_by_the_element_that_moves": {"Y": 0.12, "Sn": 0.3}, "three_lowest_branches_share_of_lambda_percent": 23, "most_strongly_coupled_share_of_the_zone_that_gives_half_of_lambda_percent": 43, "superconducting_temperature_K": 0.28, "superconducting_temperature_at_other_mu_star_K": {"0.10": 0.63, "0.16": 0}, "superconducting_temperature_anisotropic_K": 0.31, "superconducting_temperature_by_mcmillans_formula_K": 0.32, "superconducting_temperature_by_allen_and_dynes_formula_K": 0.33, "superconducting_gap_meV": 0.043, "london_penetration_depth_nm": 48, "coherence_length_nm": 2500, "sommerfeld_coefficient_with_phonon_enhancement_mJ_per_K2_per_mol_of_formula_units": 4.5, "states_of_both_spins_at_fermi_level_per_eV_per_atom": 0.45, "plasma_energy_eV": 4.9, "root_mean_square_fermi_speed_1e6_m_per_s": 0.72, "coupling_weighted_logarithmic_mean_phonon_energy_meV": 12, "coupling_weighted_root_mean_square_phonon_energy_meV": 14, "lambda_times_mean_square_phonon_energy_meV2": 76, "phonon_energy_below_which_half_of_lambda_lies_meV": 12, "highest_phonon_energy_meV": 24}, "structure": {"cell": {"a": 4.394, "b": 16.661, "c": 4.323}, "sites": [["Y", "4c", 0, 0.1009, 0.25], ["Sn", "4c", 0, 0.4396, 0.25], ["Sn", "4c", 0, 0.7486, 0.25]], "relaxed_in": "r²SCAN", "starting_structure": "a calculated one from the Materials Project"}, "ground_state": {"method": "r²SCAN", "program": "dft", "energy_above_hull_meV_per_atom": 0, "magnetic_order": "none"}, "notes_on_the_results": {"notes": ["The values aren't for the structure given, but for the one to which it relaxes again in PBEsol without spin–orbit coupling, where its volume is 4.2% smaller and its cell's proportions change by 3%.", "The anisotropic transition temperature is from equations that let the gap vary over the Fermi surface, and follow the density of states away from the Fermi level. At a quarter of that temperature, the middle 90% of the states at the Fermi level have gaps of 0.037 to 0.056 meV, a spread of 42% of their mean. With a transition under 1 K, that spread is unsure, and isn't among the values.", "With an eighth of the points on the mesh for the Fermi surface, λ comes out within 1%, and the transition within 0.1 K. The full mesh's density of states is within 3% of the converged one. The phonons' own mesh wasn't refined. The phonons were calculated directly at none of the wavevectors that would double the primitive cell, so an instability there could be missed."]}, "run_times": {"this_property": ["PBEsol single point, 2 runs (6 atoms): 8 s (64 k-points) and 12 s (540 k-points) on 4 vCPUs (AMD EPYC).", "PBEsol relaxation (6 atoms, 280 k-points, 6 steps): 19 s on 4 vCPUs (AMD EPYC).", "PBEsol relaxation (6 atoms, 540 k-points, 5 steps): 11 s on 16 vCPUs (AMD EPYC).", "PBEsol+SOC DFPT electron–phonon coupling with its ground state, Boltzmann resistivity and Eliashberg equations (6 atoms, 405 k-points, 15-point q-mesh, 7,680-point fine k- and q-mesh): 97 min on 60 vCPUs (AMD EPYC).", "Together these used 98 vCPU-hours."]}}